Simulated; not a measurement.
{"formula": "C12H10Cl2CsN2O4", "space_group": "P-1", "property": "spin–orbit splittings at the band edges", "method": {"name": "r²SCAN with spin–orbit coupling", "program": "dft", "known_error": "In our tests on 11 semiconductors with no atom heavier than tellurium, r²SCAN's split-off energies were typically 5% under the measured ones (in Carrier and Wei, arXiv:cond-mat/0403409), while its gaps are usually too narrow, and its spin splittings have had only one test against measurement (Sakano et al., arXiv:1205.3005)."}, "notes": ["The bands, and so the gap, were made self-consistent with spin–orbit coupling, with no atom moved.", "The crystal has an inversion, which with time reversal keeps every level twofold, so no band's spins are split.", "Coordinates of k are in the reciprocal axes of the conventional cell."], "caution": "The crystal's structure or ground state is in some doubt; see the notes after the results.", "structure": {"cell": {"a": 5.947, "b": 10.595, "c": 12.365, "alpha": 108.86, "beta": 92.58, "gamma": 90.78}, "sites": [["Cs", "2i", 0.252, 0.4687, 0.1254], ["C", "2i", 0.2289, 0.0425, 0.9828], ["C", "2i", 0.21, 0.6124, 0.4448], ["C", "2i", 0.2315, 0.9269, 0.879], ["C", "2i", 0.2453, 0.014, 0.0899], ["C", "2i", 0.2417, 0.7995, 0.8825], ["C", "2i", 0.2551, 0.1266, 0.1902], ["C", "2i", 0.2566, 0.8848, 0.0939], ["C", "2i", 0.2579, 0.1625, 0.5456], ["C", "2i", 0.2572, 0.7701, 0.9903], ["C", "2i", 0.2702, 0.8605, 0.1998], ["C", "2i", 0.3885, 0.7226, 0.4922], ["C", "2i", 0.4221, 0.2792, 0.5841], ["O", "2i", 0.1841, 0.3475, 0.8607], ["O", "2i", 0.2158, 0.159, 0.9807], ["O", "2i", 0.275, 0.6546, -0.0076], ["O", "2i", 0.4001, 0.3721, 0.6725], ["N", "2i", 0.2614, 0.2211, 0.2703], ["N", "2i", 0.2791, 0.8421, 0.2872], ["H", "2i", 0.088, 0.6164, 0.5091], ["H", "2i", 0.1178, 0.624, 0.3703], ["H", "2i", 0.1207, 0.1752, 0.6034], ["H", "2i", 0.1917, 0.1493, 0.4585], ["H", "2i", 0.2015, 0.2588, 0.8657], ["H", "2i", 0.2504, 0.3475, 0.7899], ["H", "2i", 0.2836, 0.5138, 0.4195], ["H", "2i", 0.3147, 0.8211, 0.5125], ["H", "2i", 0.3474, 0.0718, 0.5418], ["H", "2i", 0.4664, 0.7203, 0.5736], ["Cl", "2i", 0.2265, 0.9627, 0.7536], ["Cl", "2i", 0.2422, 0.6634, 0.7618]], "relaxed_in": "r²SCAN+rVV10", "starting_structure": "a measured one from the Crystallography Open Database"}, "values": {"r²SCAN_gap_without_the_coupling_eV": 0.52, "r²SCAN_gap_with_the_coupling_eV": 0.52, "valence_top_at": "zone-boundary point k = (0.5, −0.5, 0)", "conduction_bottom_at": "near k = (0.5, 0, −0.33)", "valence_spin_splitting_meV": 0, "valence_spin_splitting_coefficient_α_eV_Å": 0, "conduction_spin_splitting_meV": 0, "conduction_spin_splitting_coefficient_α_eV_Å": 0}, "ground_state": {"method": "r²SCAN+rVV10", "program": "dft", "energy_above_hull_meV_per_atom": 339, "magnetic_order": "none"}, "notes_on_the_results": {"notes": ["Without the coupling, neither edge is a threefold level that lies clear of the other bands, so no split-off energy is given.", "The remaining notes are on the crystal's structure and ground state.", "At its size, the gap in r²SCAN+rVV10 is typically 20 to 40% too narrow, by our tests, and can be under half the real one."]}, "run_times": {"this_property": ["r²SCAN single point, 2 runs (62 atoms): 10 s (16 k-points) and 26 s (60 k-points) on 16 vCPUs (AMD EPYC).", "r²SCAN single point with band energies, 2 runs (62 atoms, 36 k-points): 38 s (bands at 58 k-points) and 1.7 min (bands at 112 k-points) on 16 vCPUs.", "r²SCAN+SOC single point with band energies (62 atoms, 24 k-points, with a search for the band edges over many further k-points): 49 s on 16 vCPUs (AMD EPYC).", "Together these used 60 vCPU-minutes."]}}